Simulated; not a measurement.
{"formula": "CuMnO2", "space_group": "C2/m", "property": "the elastic constants, and the bulk, shear and Young's moduli", "method": {"name": "small strains, starting from the crystal as relaxed in AM05", "program": "VASP 6.6.1", "run_in": "AM05", "as_run": ["VASP strained the relaxed crystal, in AM05."], "by_quantity": ["bulk modulus: AM05, Hill's mean"], "in_general": "The cell is strained slightly along each independent direction, its atoms are relaxed, and the elastic constants are read from the stresses, in the ground state's own method and magnetic order. The moduli are Hill's means for a dense polycrystal at 0 K. They say how a perfect crystal gives at first, and nothing of when it yields or breaks. Our DFT code, VASP or ABINIT gives the forces and stresses, and our own scripts fit the constants to them. Outside our DFT code they also relax the atoms, and they correct VASP's stress for its cutoff."}, "notes": ["VASP strained the relaxed crystal, in AM05."], "caution": "Some of these results are doubtful; see the notes after them.", "values": {"bulk_modulus_in_GPa": 116, "shear_modulus_in_GPa": 40, "Young's_modulus_in_GPa": 108}, "structure": {"cell": {"a": 5.556, "b": 2.845, "c": 5.862, "beta": 103.71}, "sites": [["Cu", "2a", 0, 0, 0], ["Mn", "2d", 0, 0.5, 0.5], ["O", "4i", 0.0924, 0, 0.3197]], "relaxed_in": "AM05", "starting_structure": "a calculated one from the Materials Project"}, "notes_on_the_results": {"notes": ["Elastic constants in GPa (atoms relaxed under strains of about 1%, x along a and y in the plane of a and b, averaged over magnetic domains): C₁₁ = 106, C₁₂ = 57.5, C₁₃ = 83.2, C₂₂ = 234, C₂₃ = 120, C₃₃ = 369, C₄₄ = 29.3, C₅₅ = 18.6, C₆₆ = 38.4, C₁₅ = −0.6, C₂₅ = −1.1, C₃₅ = 1.0, C₄₆ = −3.6.", "A polycrystal, by Hill's mean: bulk modulus 116 GPa, shear modulus 40.3 GPa, Young's modulus 108 GPa, Poisson's ratio 0.34. The crystal is so anisotropic that the mean is only a rough guide, since Reuss's and Voigt's bounds put the bulk modulus between 95.6 and 137 GPa and the shear modulus between 33.3 and 47.2 GPa."]}, "run_times": {"this_calculation": ["The learned potential PET-OMat, finite-difference Hessian to precondition DFT's relaxation, 13 runs (8 atoms): 7 to 8 s each on 4 vCPUs (AMD EPYC), summing to 1.7 min.", "VASP, AM05 relaxation in a fixed cell for the elastic constants, 13 runs (8 atoms, 624 k-points, spin-polarised): from 6.2 min to 32 min (both of those: 3 steps) on 16 vCPUs, summing to 2.8 h.", "Together these used 46 vCPU-hours."]}}